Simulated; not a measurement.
{"formula": "TaSe3", "space_group": "P2_1/m", "property": "phonon spectrum", "method": {"name": "harmonic phonons by finite displacements in r²SCAN+rVV10", "program": "The DFT code for the forces and phonopy 4.13 for the interpolation, with our own scripts for the force constants and sums", "known_error": "In our tests on crystals that r²SCAN makes metals without moments, the entropy at 298 K was typically 2% from the measured one and at worst 13% too low (13 crystals), the highest optical frequency at Γ, without any longitudinal shift, typically 4% and at worst 14% (14), and the zone's boundary wasn't tested."}, "notes": ["The force constants are from frozen waves at 12 distinct wavevectors, on a superlattice that is at least 14 Å across.", "The k-mesh stands for a supercell 37 Å across, and not the 48 or more that we aim at in a metal, to keep within our limits on one calculation's memory and time. The softest waves were calculated again with more k-points.", "The electrons are smeared by 0.15 eV, which weakens any anomaly that comes from the Fermi surface.", "The sums over the modes are given whether or not the crystal survives to each temperature, and leave out anharmonicity, thermal expansion and the electrons' part.", "The k-points can move a metal's low modes far: in our tests a denser mesh raised one by half in one metal, and made a large imaginary one real in another.", "An instability that the Fermi surface causes between the calculated wavevectors could be missed, as could a weak one to a uniform strain.", "The Debye temperature is that of a Debye spectrum with the same mean frequency, and can lie far from the usual one, which rests on the sound waves.", "The dispersion's lines are in the reciprocal axes of the conventional cell, and run from Γ up to the wave that doubles the primitive cell. A point with * is interpolated, which is least sure for the lowest branches, and can make a real mode imaginary.", "Wavevectors q are in the reciprocal axes of the conventional cell.", "The values leave out spin–orbit coupling."], "caution": "Some of these results are doubtful; see the notes after them.", "structure": {"cell": {"a": 9.895, "b": 3.51, "c": 10.503, "beta": 106.57}, "sites": [["Ta", "2e", 0.048, 0.25, 0.3288], ["Ta", "2e", 0.3746, 0.25, 0.8072], ["Se", "2e", 0.119, 0.25, 0.601], ["Se", "2e", 0.4253, 0.25, 0.0852], ["Se", "2e", 0.5795, 0.25, 0.3632], ["Se", "2e", 0.7425, 0.25, 0.6132], ["Se", "2e", 0.798, 0.25, 0.1319], ["Se", "2e", 0.9218, 0.25, 0.8447]], "relaxed_in": "r²SCAN+rVV10", "starting_structure": "a calculated one from the Materials Project"}, "values": {"has_imaginary_modes": false, "highest_frequency_cm-1": 267, "optical_frequencies_at_gamma_cm-1": [53, 61, 63, 74, 77, 84, 93, 101, 105, 109, 112, 116, 121, 127, 127, 130, 138, 140, 142, 144, 145, 146, 154, 162, 163, 167, 176, 176, 184, 184, 186, 186, 201, 208, 211, 217, 221, 227, 228, 235, 237, 237, 240, 262, 263], "frequencies_at_zone_boundary_cm-1": {"q = (0, 0, 1/2)": [16, 32, 33, 37, 55, 59, 71, 81, 86, 92, 100, 103, 113, 114, 118, 123, 124, 128, 131, 138, 138, 142, 143, 144, 150, 154, 157, 161, 171, 175, 178, 182, 185, 188, 188, 199, 205, 213, 216, 224, 228, 229, 232, 235, 239, 240, 259, 267], "q = (1/2, 0, 1/2)": [16, 18, 34, 50, 62, 63, 71, 74, 80, 97, 98, 108, 109, 113, 118, 123, 126, 126, 132, 139, 139, 140, 143, 144, 146, 156, 157, 162, 164, 177, 178, 182, 185, 185, 188, 201, 211, 212, 217, 222, 228, 228, 234, 235, 237, 239, 259, 265], "q = (1/2, 0, 0)": [27, 33, 34, 38, 52, 61, 71, 80, 88, 90, 100, 105, 110, 110, 112, 123, 126, 128, 135, 138, 138, 141, 142, 144, 151, 153, 155, 162, 170, 174, 179, 182, 187, 187, 187, 200, 205, 214, 216, 222, 227, 229, 231, 235, 240, 241, 262, 263], "q = (0, 1/2, 0)": [85, 85, 92, 92, 99, 99, 109, 109, 117, 117, 120, 120, 128, 128, 130, 130, 136, 136, 149, 149, 162, 162, 175, 175, 177, 177, 183, 183, 186, 186, 190, 190, 200, 200, 204, 204, 211, 211, 216, 216, 219, 219, 224, 224, 227, 227, 248, 248], "q = (1/2, 1/2, 1/2)": [85, 85, 91, 91, 101, 101, 110, 110, 116, 116, 119, 119, 125, 125, 131, 131, 137, 137, 149, 149, 162, 162, 175, 175, 177, 177, 183, 183, 188, 188, 189, 189, 200, 200, 203, 203, 211, 211, 216, 216, 219, 219, 224, 224, 227, 227, 248, 248], "q = (0, 1/2, 1/2)": [88, 88, 95, 95, 99, 99, 103, 103, 111, 111, 123, 123, 131, 131, 131, 131, 135, 135, 149, 149, 164, 164, 170, 170, 182, 182, 184, 184, 186, 186, 192, 192, 202, 202, 202, 202, 211, 211, 216, 216, 217, 217, 224, 224, 228, 228, 248, 248], "q = (1/2, 1/2, 0)": [88, 88, 97, 97, 99, 99, 103, 103, 114, 114, 121, 121, 129, 129, 132, 132, 136, 136, 147, 147, 163, 163, 170, 170, 177, 177, 184, 184, 188, 188, 194, 194, 202, 202, 203, 203, 211, 211, 215, 215, 217, 217, 223, 223, 228, 228, 248, 248]}, "dispersion_cm-1": {"(ζ, 0, 0)": {"ζ = 0": [0, 0, 0, 53, 61, 63, 74, 77, 84, 93, 101, 105, 109, 112, 116, 121, 127, 127, 130, 138, 140, 142, 144, 145, 146, 154, 162, 163, 167, 176, 177, 184, 184, 186, 186, 201, 208, 211, 217, 221, 227, 227, 235, 237, 237, 240, 261, 263], "ζ = 1/4*": [17, 19, 30, 43, 51, 70, 75, 78, 86, 87, 103, 105, 110, 111, 115, 121, 127, 130, 131, 138, 139, 141, 143, 145, 149, 155, 156, 164, 168, 175, 178, 182, 185, 186, 187, 201, 206, 213, 216, 222, 226, 229, 232, 236, 239, 240, 262, 263], "ζ = 1/2": [27, 33, 34, 38, 52, 61, 71, 80, 88, 90, 100, 105, 110, 110, 112, 123, 126, 128, 135, 138, 138, 141, 142, 144, 151, 153, 155, 162, 170, 174, 179, 182, 187, 187, 187, 200, 205, 214, 216, 222, 227, 229, 231, 235, 240, 241, 262, 263]}, "(0, ζ, 0)": {"ζ = 0": [0, 0, 0, 53, 61, 63, 74, 77, 84, 93, 101, 105, 109, 112, 116, 121, 127, 127, 130, 138, 140, 142, 144, 145, 146, 154, 162, 163, 167, 176, 177, 184, 184, 186, 186, 201, 208, 211, 217, 221, 227, 227, 235, 237, 237, 240, 261, 263], "ζ = 1/4": [49, 61, 74, 79, 82, 85, 90, 97, 104, 107, 108, 112, 118, 121, 122, 125, 126, 135, 148, 149, 161, 161, 163, 166, 166, 174, 177, 181, 182, 183, 190, 192, 193, 194, 199, 202, 205, 207, 212, 216, 218, 223, 225, 228, 229, 233, 246, 250], "ζ = 1/2": [85, 85, 92, 92, 99, 99, 109, 109, 117, 117, 120, 120, 128, 128, 130, 130, 136, 136, 149, 149, 162, 162, 175, 175, 177, 177, 183, 183, 186, 186, 190, 190, 200, 200, 204, 204, 211, 211, 216, 216, 219, 219, 224, 224, 227, 227, 248, 248]}, "(0, 0, ζ)": {"ζ = 0": [0, 0, 0, 53, 61, 63, 74, 77, 84, 93, 101, 105, 109, 112, 116, 121, 127, 127, 130, 138, 140, 142, 144, 145, 146, 154, 162, 163, 167, 176, 177, 184, 184, 186, 186, 201, 208, 211, 217, 221, 227, 227, 235, 237, 237, 240, 261, 263], "ζ = 1/4*": [12, 17, 29, 43, 50, 70, 76, 79, 83, 90, 102, 104, 112, 112, 117, 122, 126, 127, 131, 137, 139, 141, 143, 145, 149, 155, 158, 162, 169, 176, 178, 182, 186, 186, 188, 200, 206, 213, 215, 222, 227, 229, 232, 236, 238, 240, 260, 265], "ζ = 1/2": [16, 32, 33, 37, 55, 59, 71, 81, 86, 92, 100, 103, 113, 114, 118, 123, 124, 128, 131, 138, 138, 142, 143, 144, 150, 154, 157, 161, 171, 175, 178, 182, 185, 188, 188, 199, 205, 213, 216, 224, 228, 229, 232, 235, 239, 240, 259, 267]}}, "density_of_states": {"bin_width_cm-1": 20, "percent_of_modes": [0, 1, 2, 4, 8, 11, 12, 8, 11, 13, 13, 11, 4, 1]}, "mean_frequency_cm-1": 159, "mean_frequency_by_element_cm-1": {"Ta": 141, "Se": 165}, "debye_temperature_of_the_mean_frequency_K": 305, "widest_gap_cm-1": 0, "zero_point_energy_meV_per_atom": 29.6, "vibrational_free_energy_meV_per_atom": {"50 K": 29, "100 K": 25, "200 K": 6, "298 K": -25, "600 K": -161, "1000 K": -401}, "vibrational_entropy_J_per_K_mol_atoms": {"50 K": 3.3, "100 K": 11.4, "200 K": 25.0, "298 K": 34.2, "600 K": 51.2, "1000 K": 63.8}, "isochoric_heat_capacity_J_per_K_mol_atoms": {"50 K": 7.1, "100 K": 16.3, "200 K": 22.2, "298 K": 23.6, "600 K": 24.6, "1000 K": 24.8}, "isochoric_specific_heat_at_298_K_J_per_g_K": 0.226, "mean_on_site_force_constant_N_per_m": {"Ta": 251, "Se": 139}, "rms_displacement_along_one_axis_at_298_K_Å": {"Ta": 0.073, "Se": 0.085}, "rms_displacement_along_one_axis_at_0_K_Å": {"Ta": 0.029, "Se": 0.039}, "rms_displacement_by_axis_at_298_K_Å": {"Ta": {"a": 0.079, "b": 0.069, "c": 0.077}, "Se": {"a": 0.088, "b": 0.079, "c": 0.089}}}, "ground_state": {"method": "r²SCAN+rVV10", "program": "dft", "energy_above_hull_meV_per_atom": 0, "magnetic_order": "none"}, "notes_on_the_results": {"notes": ["The zone's boundary is listed only where a wave doubles the cell. The softest mode there has 62% of its kinetic energy on Se and 38% on Ta. Se moves furthest.", "The spectrum has no gap wider than 6 cm⁻¹.", "It's calculated as a metal, without LO–TO splitting, so if the real crystal has a gap, the top of each band of modes may be too low.", "The remaining notes are on the crystal's structure and ground state.", "The ground state's bands, in r²SCAN+rVV10, touch or overlap only slightly, and that functional can close a real gap."]}, "run_times": {"this_property": ["r²SCAN+rVV10 single point, 162 runs: from 18 s (16 atoms, 128 k-points) to 2.9 min (32 atoms, 128 k-points) on 16 vCPUs (AMD EPYC), summing to 3.1 h.", "r²SCAN+rVV10 single point, 48 runs (64 atoms, 32 k-points): 1.9 to 3.4 min each on 16 vCPUs (AMD EPYC), summing to 2.0 h.", "phonopy, phonon spectrum and thermal properties from given force constants (16 atoms): 2 s on 4 vCPUs (AMD EPYC).", "phonopy, phonon density of states from given force constants (16 atoms): 2 s on 4 vCPUs (AMD EPYC).", "phonopy, phonon dispersion from given force constants (16 atoms): 2 s on 4 vCPUs (AMD EPYC).", "Together these used 81 vCPU-hours."]}}